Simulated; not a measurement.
{"formula": "AgCdRhF6", "space_group": "P4_2nm", "property": "effective masses", "method": {"name": "r²SCAN without spin–orbit coupling or phonons, as the bare bands' conductivity masses, averaged over each edge's carriers at 300 K", "program": "The DFT code and BoltzTraP2 26.3.1"}, "notes": ["A carrier's mass is the harmonic mean over directions.", "The distance to the next band is the least at one k-point, among the states within 0.1 eV of the edge.", "Coordinates of k are in the reciprocal axes of the conventional cell.", "The remaining notes are on the crystal's structure and ground state.", "r²SCAN puts Cu's and Ag's filled d levels too high, so such a compound's gap is typically 1 to 2 eV too narrow, and can close."], "caution": "Some of these results are doubtful; see the notes after them.", "values": {"electron_mass_mₑ": 1.6, "electron_masses_by_direction_mₑ": {"in the ab plane": 1.2, "along c": 5.2}, "electron_density_of_states_mass_mₑ": 1.7, "effective_density_of_conduction_states_at_300_K_per_cm3": 5.4e+19, "conduction_bottom_at": "A", "distance_to_the_next_conduction_band_eV": 0.0, "hole_mass_mₑ": 10, "hole_masses_by_direction_mₑ": {"in the ab plane": 13, "along c": 7.2}, "hole_density_of_states_mass_mₑ": 15, "effective_density_of_valence_states_at_300_K_per_cm3": 1.5e+21, "valence_top_at": "near k = (0.17, 0.17, 0)", "distance_to_the_next_valence_band_eV": 0.0}, "structure": {"cell": {"a": 5.074, "c": 10.223}, "sites": [["Ag", "2a", 0, 0, 0], ["Cd", "2a", 0, 0, 0.3282], ["Rh", "2a", 0, 0, 0.6646], ["F", "4c", 0.176, 0.176, 0.5144], ["F", "4c", 0.1911, 0.1911, 0.8068], ["F", "4c", 0.2227, 0.2227, 0.1725]], "relaxed_in": "r²SCAN", "starting_structure": "a calculated one from the Alexandria database"}, "ground_state": {"method": "r²SCAN", "program": "dft", "energy_above_hull_meV_per_atom": 34, "magnetic_order": "none"}, "notes_on_the_results": {"notes": ["HSE06 puts the valence top near k = (0.2, 0, 0), so the holes' masses may differ from these.", "The gap of these bands, 1.74 eV, is well under HSE06's with spin–orbit coupling, 3.27, but HSE06 can overstate the gaps of such compounds, so either may be the nearer."], "on_the_method": {"known_error": "We have no test on bands as narrow as its holes', whose masses depend strongly on the functional, and whose real carriers often hop as small polarons."}}, "run_times": {"this_property": ["r²SCAN single point with band energies, 2 runs (18 atoms, 75 k-points): 20 s (bands at 1 k-point) and 37 s (bands at 30 k-points) on 4 vCPUs (Intel Xeon).", "r²SCAN single point with band energies, 4 runs (18 atoms, 75 k-points): from 15 s (bands at 165 k-points) to 54 s (bands at 320 k-points) on 16 vCPUs, summing to 2.0 min.", "BoltzTraP2, band interpolation and Boltzmann transport (18 atoms, 8 bands, 295 irreducible k-points): 3 s on 4 vCPUs (AMD EPYC).", "Together these used 37 vCPU-minutes."]}}